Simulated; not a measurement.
{"material": "amorphous Ca₂Sc₂O₅ on SiGe", "family": "amorphous insulators on silicon, germanium and other cubic channels", "design": {"channel": "SiGe", "host": "Ca", "guest": "Sc", "share": 0.5, "nitrogen": 0}, "what": "one cell of amorphous Ca₂Sc₂O₅", "formula": "Ca24Sc24O60", "method": "Quenched from the melt with the learned potential PET-MAD, which also gave the vibrations, and relaxed with its cell in r²SCAN (our DFT code). The gap with vibrations is from one snapshot, so its difference from the gap at rest is noisy. A gap is at Γ. It passes over one filled level for every 20 anions, and up to as many empty ones that are spread over fewer than ten atoms. Our DFT code is version 0.2.0, and VASP is version 6.6.1, in our patched build r10. PET-MAD gives forces in two ways, as the gradient of its energy and by a quicker direct prediction, which needn't agree with it. This cell was quenched with the gradient, and the glasses in the method's own check against measurements with the direct forces. The optical permittivity is from r²SCAN in VASP.", "check_against_measurements": {"summary": "This method failed its check, against internal photoemission from one group on 12 channels and photoemission from seven groups on silicon. Between channels, a change in the insulator's conduction edge over the channel's valence edge was 0.68 eV off (root mean square), where 0.5 was allowed and predicting no change gives 0.70. A change of insulator was 0.69 eV off for electrons, against 0.64, and 0.87 for holes, against 0.92. Without silica, both were about twice as far off as predicting no change. Against internal photoemission, the conduction edges of insulators other than silica lay 0.5 eV too low on silicon, on average, and 0.5 eV too high on germanium. Barriers for holes were 0.7 eV too high on average, and Al₂O₃'s and HfO₂'s on silicon 0.9 to 2.3 eV too high. Nine of the alloy channels weren't compared, SiGe among them. The channel's gap, which the barrier for electrons subtracts, is unchecked, as are the density, the permittivity and the bonds.", "properties": {}}, "caveats": ["By our own rule, a cell is partly crystallised if its cations' strongest Bragg peak is over half a perfect crystal's. Glassy ones have 0.15 to 0.4 of it, and some lie between.", "The hybrid's gaps of these glasses can miss those of real films by about 2 eV either way. Silica's is 9.9 eV against a measured 8.9 (Afanas'ev and Stesmans, 2000)."], "quench_ps": 13.8, "partly_crystallised": false, "density_g_cm3": 3.251, "optical_permittivity_zz": 3.596, "gap_ev": {"r2scan": 4.032, "hse06": 5.04, "dielectric_dependent_pbe0": 6.026, "dielectric_dependent_pbe0_with_vibrations": 5.668}, "cations": {"Ca": {"anions_around": 5.542, "median_bond_angstrom": 2.35}, "Sc": {"anions_around": 5.375, "median_bond_angstrom": 2.075}}, "largest_force_left_ev_angstrom": 0.041, "structure_from_learned_potential": {"lattice_angstrom": [[11.581, 0.0, 0.0], [0.0, 11.581, 0.0], [0.0, 0.0, 11.581]], "sites_fractional": [["Sc", 0.0499, 0.318, 0.616], ["Ca", 0.7396, 0.6414, 0.3677], ["Sc", 0.3293, 0.7017, 0.0431], ["O", 0.1327, 0.7904, 0.3805], ["Ca", 0.0209, 0.6593, 0.2871], ["O", 0.3902, 0.2972, 0.3904], ["Ca", 0.069, 0.1525, 0.4075], ["Sc", 0.027, 0.0852, 0.9579], ["O", 0.5061, 0.4058, 0.6625], ["O", 0.2168, 0.0388, 0.3231], ["O", 0.6702, 0.2036, 0.1673], ["Sc", 0.4962, 0.664, 0.516], ["O", 0.6392, 0.5611, 0.5112], ["O", 0.2197, 0.7265, 0.668], ["O", 0.5538, 0.8547, 0.6428], ["O", 0.1961, 0.2156, 0.5959], ["Sc", 0.1624, 0.5795, 0.7628], ["Sc", 0.07, 0.622, 0.0161], ["Ca", 0.8301, 0.087, 0.1679], ["Sc", 0.2161, 0.9157, 0.4529], ["Ca", 0.0918, 0.8172, 0.7791], ["Ca", 0.7913, 0.7875, 0.6174], ["O", 0.9821, 0.3289, 0.4578], ["O", 0.5201, 0.0509, 0.3995], ["Sc", 0.2842, 0.0961, 0.7261], ["O", 0.903, 0.0809, 0.3437], ["O", 0.6988, 0.2673, 0.7524], ["Ca", 0.2251, 0.6469, 0.4819], ["Ca", 0.5511, 0.7707, 0.1984], ["O", 0.2917, 0.4514, 0.7923], ["O", 0.5153, 0.3855, 0.9127], ["O", 0.9042, 0.6899, 1.0], ["O", 0.9109, 0.9624, 0.0123], ["O", 0.3094, 0.2081, 0.8699], ["O", 0.8894, 0.4175, 0.6855], ["Sc", 0.4478, 0.5153, 0.7963], ["O", 0.729, 0.6838, 0.1689], ["Ca", 0.1296, 0.8809, 0.2011], ["O", 0.0654, 0.9847, 0.5233], ["Ca", 0.2994, 0.9849, 0.9727], ["Sc", 0.5734, 0.7447, 0.8118], ["O", 0.0014, 0.5053, 0.1332], ["O", 0.1484, 0.2853, 0.2669], ["Sc", 0.1777, 0.3305, 0.8758], ["O", 0.7465, 0.9446, 0.5055], ["Sc", 0.42, 0.2454, 0.9967], ["Ca", 0.3121, 0.3841, 0.5867], ["O", 0.4438, 0.1586, 0.6682], ["O", 0.9075, 0.1718, 0.6358], ["O", 0.5491, 0.153, 0.9183], ["O", 0.2919, 0.9831, 0.5943], ["Ca", 0.5023, 0.1864, 0.2627], ["Sc", 0.8156, 0.5448, 0.1148], ["O", 0.6885, 0.3055, 0.4187], ["O", 0.404, 0.8511, 0.0708], ["O", 0.6944, 0.9245, 0.1543], ["O", 0.373, 0.9501, 0.8003], ["O", 0.4218, 0.6103, 0.1607], ["O", 0.0802, 0.4767, 0.9102], ["O", 0.9436, 0.8312, 0.2341], ["Sc", 0.5084, 0.4933, 0.0704], ["Ca", 0.7815, 0.137, 0.4771], ["Sc", 0.8286, 0.8221, 0.1193], ["O", 0.7288, 0.6921, 0.7811], ["Ca", 0.87, 0.561, 0.8306], ["Ca", 0.7152, 0.4064, 0.6035], ["Ca", 0.367, 0.1312, 0.4821], ["O", 0.9008, 0.2918, 0.1848], ["O", 0.5832, 0.7617, 0.3895], ["O", 0.6294, 0.8896, 0.8878], ["O", 0.1192, 0.5189, 0.3658], ["O", 0.0042, 0.6493, 0.731], ["O", 0.1219, 0.0213, 0.8144], ["Ca", 0.6966, 0.2878, 0.9892], ["Sc", 0.3611, 0.8305, 0.6611], ["Ca", 0.5631, 0.9946, 0.0401], ["Sc", 0.9728, 0.3504, 0.0363], ["O", 0.3849, 0.54, 0.4617], ["O", 0.8859, 0.2023, 0.9479], ["O", 0.4573, 0.6615, 0.6974], ["Sc", 0.5828, 0.9129, 0.4721], ["O", 0.8884, 0.7044, 0.47], ["O", 0.4068, 0.3627, 0.126], ["O", 0.1979, 0.6921, 0.9072], ["O", 0.3643, 0.7942, 0.4892], ["O", 0.3767, 0.1198, 0.1104], ["Ca", 0.9245, 0.8971, 0.4136], ["Ca", 0.528, 0.4113, 0.4465], ["Ca", 0.2932, 0.4352, 0.2823], ["Sc", 0.0082, 0.0387, 0.6716], ["O", 0.6614, 0.4458, 0.1408], ["O", 0.119, 0.2469, 0.0222], ["O", 0.4835, 0.6261, 0.9324], ["O", 0.8301, 0.434, 0.9711], ["O", 0.1417, 0.0276, 0.0777], ["O", 0.9165, 0.9053, 0.7226], ["Ca", 0.5546, 0.0139, 0.759], ["Ca", 0.8201, 0.8525, 0.8765], ["O", 0.1705, 0.7009, 0.133], ["O", 0.1394, 0.472, 0.6175], ["Ca", 0.9725, 0.5546, 0.5552], ["Sc", 0.5296, 0.2701, 0.7682], ["Sc", 0.8711, 0.2662, 0.7809], ["Sc", 0.0117, 0.3964, 0.3013], ["Sc", 0.211, 0.1567, 0.172], ["Sc", 0.7484, 0.3395, 0.2588], ["O", 0.0527, 0.2608, 0.7874], ["O", 0.8444, 0.4937, 0.2914]]}, "structure_after_r2scan": {"lattice_angstrom": [[11.33, 0.008, -0.149], [0.008, 11.577, 0.12], [-0.149, 0.12, 11.689]], "sites_fractional": [["Sc", 0.056, 0.3117, 0.6129], ["Ca", 0.7429, 0.6429, 0.3692], ["Sc", 0.3308, 0.7017, 0.042], ["O", 0.1404, 0.7928, 0.3758], ["Ca", 0.023, 0.6647, 0.284], ["O", 0.3979, 0.3043, 0.3934], ["Ca", 0.0601, 0.1537, 0.4048], ["Sc", 0.0254, 0.0901, 0.9539], ["O", 0.4985, 0.4106, 0.679], ["O", 0.22, 0.0428, 0.3258], ["O", 0.6695, 0.2043, 0.1626], ["Sc", 0.4962, 0.6519, 0.5196], ["O", 0.6343, 0.5442, 0.4935], ["O", 0.2206, 0.7246, 0.6706], ["O", 0.5522, 0.8635, 0.6577], ["O", 0.1957, 0.2095, 0.5897], ["Sc", 0.1527, 0.5802, 0.7579], ["Sc", 0.0669, 0.621, 0.0151], ["Ca", 0.8318, 0.085, 0.1671], ["Sc", 0.2164, 0.9187, 0.4547], ["Ca", 0.1034, 0.8206, 0.7846], ["Ca", 0.8382, 0.7718, 0.6247], ["O", 0.9833, 0.3326, 0.4556], ["O", 0.5426, 0.055, 0.4249], ["Sc", 0.2862, 0.0962, 0.7285], ["O", 0.8859, 0.0853, 0.3467], ["O", 0.6855, 0.2437, 0.7491], ["Ca", 0.2207, 0.6493, 0.4855], ["Ca", 0.5504, 0.7733, 0.2056], ["O", 0.2844, 0.4607, 0.8091], ["O", 0.5184, 0.3881, 0.9233], ["O", 0.9033, 0.6954, 0.0031], ["O", 0.9036, 0.9711, 0.0061], ["O", 0.3165, 0.2161, 0.8687], ["O", 0.8703, 0.4103, 0.6795], ["Sc", 0.4448, 0.5191, 0.8043], ["O", 0.733, 0.6884, 0.1752], ["Ca", 0.1494, 0.8774, 0.1985], ["O", 0.0613, 0.9823, 0.5181], ["Ca", 0.2978, 0.996, 0.9721], ["Sc", 0.5786, 0.7491, 0.8107], ["O", 0.003, 0.5044, 0.134], ["O", 0.1502, 0.286, 0.2678], ["Sc", 0.1741, 0.3319, 0.8733], ["O", 0.7545, 0.9217, 0.5123], ["Sc", 0.4211, 0.2499, 0.0077], ["Ca", 0.3278, 0.3863, 0.567], ["O", 0.442, 0.1606, 0.6705], ["O", 0.9031, 0.1662, 0.6244], ["O", 0.5455, 0.1525, 0.927], ["O", 0.2905, 0.9844, 0.5982], ["Ca", 0.5155, 0.1829, 0.2779], ["Sc", 0.8138, 0.5463, 0.1231], ["O", 0.6695, 0.2973, 0.4036], ["O", 0.3949, 0.8549, 0.0766], ["O", 0.6934, 0.9264, 0.1628], ["O", 0.3756, 0.9519, 0.8055], ["O", 0.4274, 0.6114, 0.1658], ["O", 0.0608, 0.4743, 0.9055], ["O", 0.953, 0.8434, 0.225], ["Sc", 0.5106, 0.4967, 0.072], ["Ca", 0.7566, 0.1192, 0.4763], ["Sc", 0.8286, 0.8276, 0.1159], ["O", 0.7342, 0.6958, 0.7776], ["Ca", 0.8642, 0.5513, 0.8261], ["Ca", 0.6819, 0.3854, 0.5898], ["Ca", 0.373, 0.1345, 0.4871], ["O", 0.9068, 0.2889, 0.1817], ["O", 0.581, 0.7554, 0.3955], ["O", 0.6353, 0.8889, 0.8961], ["O", 0.1193, 0.5204, 0.3666], ["O", 0.9921, 0.6555, 0.7242], ["O", 0.1298, 0.0233, 0.8199], ["Ca", 0.6983, 0.2817, 0.9846], ["Sc", 0.3655, 0.8326, 0.6646], ["Ca", 0.5613, 0.9926, 0.042], ["Sc", 0.9696, 0.3542, 0.0324], ["O", 0.3824, 0.5413, 0.4511], ["O", 0.8852, 0.2143, 0.9401], ["O", 0.4629, 0.6603, 0.6969], ["Sc", 0.5844, 0.9004, 0.4873], ["O", 0.9043, 0.6978, 0.459], ["O", 0.4049, 0.3699, 0.1316], ["O", 0.1937, 0.6881, 0.9077], ["O", 0.3699, 0.7974, 0.4962], ["O", 0.3791, 0.1223, 0.1184], ["Ca", 0.9219, 0.8971, 0.404], ["Ca", 0.5314, 0.4445, 0.3581], ["Ca", 0.2825, 0.4393, 0.2775], ["Sc", 0.0163, 0.0416, 0.6668], ["O", 0.6526, 0.4528, 0.1711], ["O", 0.122, 0.2519, 0.0203], ["O", 0.4833, 0.632, 0.9364], ["O", 0.8134, 0.4434, 0.9838], ["O", 0.1386, 0.0316, 0.08], ["O", 0.9294, 0.9109, 0.7285], ["Ca", 0.5657, 0.0215, 0.7659], ["Ca", 0.8277, 0.8505, 0.8742], ["O", 0.1738, 0.6952, 0.1325], ["O", 0.1385, 0.4691, 0.6181], ["Ca", 0.9615, 0.5277, 0.5323], ["Sc", 0.5148, 0.2696, 0.7793], ["Sc", 0.8629, 0.2578, 0.7647], ["Sc", 0.0133, 0.3979, 0.2969], ["Sc", 0.2122, 0.1573, 0.1761], ["Sc", 0.7546, 0.3303, 0.2602], ["O", 0.0529, 0.2505, 0.7803], ["O", 0.8498, 0.4914, 0.2972]]}, "run_times": ["r²SCAN and HSE06 on the channel's crystal in our DFT code (8 atoms): 40 s on 16 vCPUs (AMD EPYC).", "melt and quench of the insulator on the channel with PET-MAD, 10 runs (230 atoms): 980 to 1,509 s each on 16 vCPUs (AMD EPYC, Intel Xeon).", "r²SCAN relaxation of the stack in our DFT code, 10 runs (230 atoms): 177 to 952 s each on 16 vCPUs (AMD EPYC, Intel Xeon).", "melt, quench and vibrations of the glass with PET-MAD, on its energy's gradient, 6 runs (108 atoms): 1,648 to 3,803 s each on 4 vCPUs (AMD EPYC, Intel Xeon).", "r²SCAN relaxation of the glass in our DFT code, 6 runs (108 atoms): 116 to 347 s each on 16 vCPUs (AMD EPYC, Intel Xeon).", "levels of the glass in our DFT code, once with HSE06 and twice with dielectric-dependent PBE0, 6 runs (108 atoms): 269 to 684 s each on 16 vCPUs (AMD EPYC, Intel Xeon)."]}